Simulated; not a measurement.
{"formula": "CsSrMnS4", "space_group": "P2_1/m", "property": "effective masses", "method": {"name": "r²SCAN+rVV10 without spin–orbit coupling or phonons, as the bare bands' conductivity masses, averaged over each edge's carriers at 300 K", "program": "The DFT code and BoltzTraP2 26.3.1", "known_error": "We have no test on magnets, whose masses depend strongly on the functional."}, "notes": ["A carrier's mass is the harmonic mean over directions.", "The distance to the next band is the least at one k-point, among the states within 0.1 eV of the edge.", "A density-of-states mass is that of one band with both spins which would hold as many carriers.", "The moments are held in their order, which a real crystal may have lost at 300 K. Another order, even of nearly the same energy, can halve or double a heavy mass.", "Coordinates of k are in the reciprocal axes of the conventional cell.", "The remaining notes are on the crystal's structure and ground state.", "Without a U, the gap in r²SCAN+rVV10 of a compound with moments on an open d shell can be several times too narrow.", "r²SCAN+rVV10 can choose the wrong magnetic order, or give one to a crystal that really has none."], "caution": "Some of these results are doubtful; see the notes after them.", "structure": {"cell": {"a": 6.279, "b": 6.713, "c": 9.732, "beta": 111.11}, "sites": [["Cs", "2e", 0.1719, 0.25, 0.4119], ["Sr", "2e", 0.2826, 0.25, 0.9719], ["Mn", "2e", 0.6689, 0.25, 0.8033], ["S", "2e", 0.8465, 0.25, 0.0342], ["S", "2e", 0.8864, 0.25, 0.6848], ["S", "4f", 0.4558, -0.0004, 0.7576]], "relaxed_in": "r²SCAN+rVV10", "starting_structure": "a calculated one from the Alexandria database"}, "values": {"electron_mass_mₑ": 1.3, "electron_masses_by_direction_mₑ": {"at 6° from a": 0.84, "along b": 1.0, "at 6° from the normal to the ab plane": 7.0}, "electron_density_of_states_mass_mₑ": 1.0, "effective_density_of_conduction_states_at_300_K_per_cm3": 2.7e+19, "conduction_bottom_at": "zone-boundary point k = (0.5, 0, −0.5)", "distance_to_the_next_conduction_band_of_its_spin_eV": 0.19, "distance_to_the_conduction_bottom_of_the_other_spin_eV": 0.85, "hole_mass_mₑ": 1.4, "hole_masses_by_direction_mₑ": {"along a": 0.82, "along b": 1.3, "normal to the ab plane": 8.8}, "hole_density_of_states_mass_mₑ": 1.8, "effective_density_of_valence_states_at_300_K_per_cm3": 5.9e+19, "valence_top_at": "near k = (0.5, 0.44, −0.5)", "distance_to_the_next_valence_band_of_its_spin_eV": 0.0, "distance_to_the_valence_top_of_the_other_spin_eV": 0.21}, "ground_state": {"method": "r²SCAN+rVV10", "program": "dft", "energy_above_hull_meV_per_atom": 91, "magnetic_order": "ferromagnetic", "kind_of_order_is_decided_in_this_method": false}, "notes_on_the_results": {"notes": ["HSE06 puts the valence top at zone-boundary point k = (0.5, 0, −0.5), so the holes' masses may differ from these.", "The gap of these bands, 0.65 eV, is well under HSE06's, 1.21, but HSE06 can overstate the gaps of such compounds, so either may be the nearer.", "The remaining notes are on the crystal's structure and ground state.", "The magnetic order is undecided, since the lowest states are too close to rank with confidence."]}, "run_times": {"this_property": ["r²SCAN+rVV10 single point with band energies, 7 runs (14 atoms, 128 k-points, spin-polarised): from 11 s (bands at 28 k-points) to 79 s (bands at 320 k-points) on 16 vCPUs, summing to 5.2 min.", "BoltzTraP2, band interpolation and Boltzmann transport (14 atoms, 10 bands, 565 irreducible k-points): 21 s on 4 vCPUs (Intel Xeon).", "Together these used 84 vCPU-minutes."]}}